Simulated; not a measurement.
{"subject": "a clean grain boundary", "material": "Ag (fcc)", "boundary": "Σ5 (430)/(100)[001] asymmetric tilt boundary", "method": "Plane-wave PAW DFT in our DFT code, at 0 K, without vibrations or spin–orbit coupling. The cell is a periodic bicrystal of 136 atoms, with two equivalent boundaries about 14 Å apart. r²SCAN relaxed its atoms (to 0.01 eV/Å, from a shaken start in place of the program's test for saddles) and its third vector, with the other two held at r²SCAN's bulk lattice. The boundary's energy is the bicrystal's excess over the perfect crystal, on the same k-points in the plane. The work of separation is the energy to part one boundary into two faces in the same repeat, so it has no plastic work and no larger reconstruction. The faces are as the cut leaves them, and may keep part of the boundary. r²SCAN relaxed the faces on a coarser mesh, and their energy is on the bicrystal's. The values in PBEsol and RPBE are single points on r²SCAN's structures, scaled evenly to each method's own bulk volume. The bicrystal's mesh has 42 k-points, a Gaussian smearing of 0.15 eV is extrapolated to none, and the smooth cutoff's middle is 450 eV in r²SCAN, 450 eV in PBEsol and 450 eV in RPBE. The search for lower electronic states was on for these energies.", "search": "Potentials only proposed the structures. 4,066 trials, many with annealing, varied the grains' slide and the boundary's number of atoms, in repeats of up to 2 coincidence cells. Most ran on the learned potential NEP89, and the learned potential PET-MAD ranked the best. The first two searches, which were independent, ended on the same energy. r²SCAN relaxed 6 candidates, and this is the lowest that ended soundly, or the simplest within 0.003 J/m² plus 0.7% of it. The cut is the weakest that the potential found among 98 flat and wavy ones, with the two weakest compared in r²SCAN.", "lab_check": "This sort missed its lab check, of clean boundaries in metals. The median of three of our higher-energy boundaries stood for a polycrystal. The energies were measured hot, and ours are at 0 K. Works of separation are unchecked.", "our_tests": "These are of samples from all our crystals. Of 62 boundaries searched again, about three times as long and from other seeds, 4 fell by 3 to 5% in energy and no other by over 1%. In 30, grains 1.7 times as thick changed the energy by 1.3% on average (at most 6.5%), and the excess volume by 0.03 Å (10% of its mean). Relaxing 13 again, with no symmetry and the program's own tolerances and test for saddles, left 12 within 0.5%, while one grain of the other transformed. On six, VASP's r²SCAN was within 3% of our DFT code's in the work of separation, and in the energy within 4%, or 0.003 J/m² for a twin of 0.02.", "geometry": {"disorientation_deg": 36.9, "lower_grain's_directions": {"x": "[001]", "y": "[3-40]"}, "r²SCAN_lattice_constants_A": [4.105, 4.105, 4.105], "in_series": ["the misorientation of the (310) twin, on other planes through [001], at 18.4° (the plane's inclination to (310))"]}, "boundary_energy_J_m2": {"r²SCAN": 0.549, "PBEsol": 0.668, "RPBE": 0.434}, "work_of_separation_J_m2": {"r²SCAN": 1.66, "PBEsol": 1.79, "RPBE": 0.96}, "agreement": "The methods agree on the sign of the boundary's energy, and span 43% of r²SCAN's value. The methods agree on the sign of the work of separation, and span 50% of r²SCAN's value.", "r²SCAN_plain_faces": {"about": "r²SCAN relaxed the perfect crystal's slab, 14 Å thick or more and in its smallest repeat, at the flat cut on this plane that the potential found weakest. Where the grains' planes differ, it's the mean of their two slabs. The work to those faces is the work of that cleaving less the boundary's energy.", "work_of_cleaving_the_perfect_crystal_J_m2": 2.12, "work_of_separation_to_those_faces_J_m2": 1.58}, "r²SCAN_form": {"about": "A bond joins atoms within 3.5 Å. An atom is disturbed if its nearest shells, of twelve or more atoms, lie, as a root mean square, over a tenth of the shortest bond from their places in either grain. A hole's radius is the distance from its middle to the nearest nucleus. Counts are for one boundary.", "excess_volume_A3_per_A2": 0.38, "repeat_in_coincidence_cells": 2, "repeat's_area_A2": 84.3, "the_boundary's_plane_is": "no mirror or glide plane", "disturbed_atoms_per_nm2": 30.9, "net_bonds_missing_per_nm2": 17.8, "bonds_cut_in_separation_per_nm2": 34.4, "shortest_distances_A": {"bicrystal": {"Ag–Ag": 2.67}, "bulk": {"Ag–Ag": 2.9}}, "roomiest_hole's_radius_A": {"bicrystal": 2.28, "bulk": 2.05}}, "r²SCAN_sites": {"about": "The 12 most disturbed of the boundary's unlike sites, and then the bulk's.", "columns": ["element", "height_over_the_boundary_A", "in_each_repeat", "bonds", "shortest_bond_A", "mean_bond_A", "voronoi_volume_A3", "bader_charge_e"], "rows": [["Ag", 0.08, 1, 10, 2.67, 2.88, 18.2, -0.03], ["Ag", 0.09, 1, 10, 2.68, 2.87, 18.2, -0.03], ["Ag", 0.12, 1, 10, 2.75, 2.86, 17.5, -0.05], ["Ag", 0.12, 1, 10, 2.74, 2.84, 17.4, -0.05], ["Ag", -0.16, 1, 11, 2.76, 2.98, 19.4, 0.0], ["Ag", -0.16, 1, 10, 2.72, 2.91, 19.0, 0.0], ["Ag", -0.78, 1, 10, 2.74, 2.82, 17.2, -0.03], ["Ag", -0.72, 1, 13, 2.85, 3.09, 20.2, 0.03], ["Ag", 2.22, 1, 10, 2.72, 2.82, 17.5, -0.03], ["Ag", 2.15, 1, 10, 2.75, 2.85, 18.1, -0.02], ["Ag", -2.32, 1, 11, 2.74, 2.88, 17.5, -0.02], ["Ag", -2.32, 1, 11, 2.74, 2.87, 17.5, -0.02], ["Ag", "bulk", null, 12, 2.9, 2.9, 17.3, 0.0]]}, "r²SCAN_other_forms": [{"repeat_in_coincidence_cells": 2, "boundary_energy_J_m2": 0.589, "excess_volume_A3_per_A2": 0.35}, {"repeat_in_coincidence_cells": 1, "boundary_energy_J_m2": 0.594, "excess_volume_A3_per_A2": 0.37}], "r²SCAN_structure": {"about": "The relaxed bicrystal, in Cartesian Å. One boundary lies at z = 14.34, and the other at about 2.", "cell": [[8.21, 0.0, 0.0], [-2.053, 10.263, 0.0], [-4.093, -0.567, 28.673]], "atoms": ["Ag 6.15 6.44 0.04", "Ag 2.05 6.45 0.11", "Ag 2.04 2.32 0.11", "Ag 4.10 4.40 0.16", "Ag 0.02 0.24 0.17", "Ag 0.00 4.42 0.17", "Ag 4.08 0.24 0.19", "Ag 4.15 6.67 1.95", "Ag -0.05 6.72 1.96", "Ag -0.59 2.38 1.99", "Ag 4.72 2.39 2.00", "Ag -0.01 9.80 2.24", "Ag 4.11 10.04 2.24", "Ag 6.17 4.85 2.79", "Ag 2.06 2.29 2.86", "Ag 2.04 5.08 2.90", "Ag 2.08 8.04 3.31", "Ag -2.08 8.05 3.36", "Ag 4.08 0.59 3.99", "Ag 0.03 0.60 4.00", "Ag 4.10 3.55 4.40", "Ag 0.01 3.54 4.40", "Ag -0.02 6.36 4.69", "Ag 4.12 6.36 4.69", "Ag 4.10 9.22 5.06", "Ag 0.00 9.19 5.09", "Ag 6.15 1.86 5.51", "Ag 2.06 1.85 5.64", "Ag 6.16 4.74 5.93", "Ag 2.05 4.75 5.95", "Ag 2.05 7.60 6.30", "Ag -2.06 7.61 6.31", "Ag 4.12 0.20 6.79", "Ag -0.01 0.20 6.79", "Ag -0.02 3.08 7.23", "Ag 4.12 3.08 7.23", "Ag 0.00 5.95 7.56", "Ag 4.11 5.96 7.57", "Ag 4.10 8.82 7.95", "Ag 0.00 8.83 7.98", "Ag 6.16 1.44 8.44", "Ag 2.06 1.44 8.46", "Ag 2.05 4.31 8.84", "Ag -2.05 4.31 8.85", "Ag 2.04 7.18 9.18", "Ag -2.04 7.18 9.19", "Ag -2.04 10.06 9.62", "Ag 2.04 10.06 9.62", "Ag 0.00 2.66 10.10", "Ag 4.10 2.66 10.12", "Ag 4.11 5.51 10.46", "Ag 0.00 5.53 10.48", "Ag 4.10 8.41 10.77", "Ag 0.00 8.40 10.90", "Ag 6.16 1.07 11.32", "Ag 2.06 1.04 11.35", "Ag 2.04 3.90 11.72", "Ag -2.04 3.91 11.73", "Ag -2.06 6.72 12.02", "Ag 2.06 6.72 12.02", "Ag -2.08 9.66 12.42", "Ag 2.08 9.68 12.43", "Ag 0.03 2.21 13.05", "Ag 4.08 2.22 13.10", "Ag 4.12 5.18 13.51", "Ag 4.10 7.98 13.56", "Ag -0.01 5.41 13.62", "Ag -2.04 0.46 14.17", "Ag 2.05 0.23 14.17", "Ag 1.44 7.87 14.42", "Ag -1.46 7.88 14.43", "Ag -2.00 3.54 14.46", "Ag 2.01 3.59 14.46", "Ag 4.13 -0.24 16.23", "Ag -2.05 5.84 16.24", "Ag -0.02 -0.24 16.24", "Ag 2.06 5.86 16.25", "Ag 4.11 7.94 16.30", "Ag 4.11 3.81 16.31", "Ag 0.01 3.82 16.37", "Ag 2.06 1.74 16.49", "Ag -2.05 1.78 16.55", "Ag 0.00 7.97 16.67", "Ag 4.11 5.87 18.36", "Ag 2.07 3.85 18.41", "Ag -2.05 -0.30 18.42", "Ag 2.12 7.92 18.43", "Ag -2.06 3.87 18.43", "Ag -2.11 7.92 18.43", "Ag 0.01 5.85 18.44", "Ag 4.10 1.77 18.46", "Ag 0.01 1.77 18.47", "Ag 2.06 -0.25 18.49", "Ag 0.01 7.92 20.46", "Ag 4.11 3.84 20.48", "Ag 2.07 5.87 20.48", "Ag 0.01 3.83 20.49", "Ag -2.05 1.78 20.49", "Ag -2.06 5.88 20.49", "Ag -4.10 7.92 20.50", "Ag 4.12 -0.29 20.50", "Ag 0.00 -0.29 20.50", "Ag 2.06 1.79 20.51", "Ag 0.01 5.87 22.53", "Ag -2.05 3.82 22.54", "Ag 2.05 7.92 22.54", "Ag 2.06 -0.28 22.54", "Ag 4.11 1.77 22.54", "Ag -2.04 7.92 22.54", "Ag -2.05 -0.28 22.54", "Ag 0.01 1.78 22.55", "Ag -4.10 5.87 22.55", "Ag 2.06 3.82 22.56", "Ag 0.00 7.91 24.58", "Ag 4.12 -0.28 24.59", "Ag 0.00 -0.28 24.59", "Ag -2.04 1.78 24.59", "Ag -4.09 3.82 24.60", "Ag 2.06 5.87 24.60", "Ag -4.10 7.92 24.60", "Ag 0.00 3.83 24.60", "Ag -2.04 5.86 24.60", "Ag 2.06 1.77 24.63", "Ag 2.06 -0.32 26.60", "Ag 2.05 7.92 26.62", "Ag -2.04 7.93 26.62", "Ag 2.06 3.85 26.65", "Ag -4.03 1.78 26.66", "Ag -4.08 5.83 26.66", "Ag -0.06 1.77 26.66", "Ag -2.05 -0.26 26.67", "Ag -0.01 5.85 26.68", "Ag -2.04 3.82 26.73", "Ag 2.06 1.73 28.42", "Ag -4.10 7.92 28.53", "Ag 0.01 7.96 28.60"]}, "run_times": ["search for the boundary's low forms, on the learned potential NEP89 (in LAMMPS) and the learned potential PET-MAD, 2 runs: 774 to 800 s each on 16 vCPUs (AMD EPYC, Intel Xeon).", "r²SCAN relaxation of the bulk, in our DFT code (1 atoms): 17 s on 16 vCPUs (AMD EPYC).", "r²SCAN relaxation of one form of the boundary, with single points of it and of the perfect crystal, in our DFT code, 3 runs (136 to 146 atoms): 322 to 453 s each on 32 vCPUs (AMD EPYC).", "r²SCAN relaxation of one form of the boundary, with single points of it and of the perfect crystal, in our DFT code, 3 runs (62 to 128 atoms): 380 to 1,187 s each on 16 vCPUs (AMD EPYC, AMD EPYC 9755).", "r²SCAN single points of the bicrystal and the perfect crystal, in our DFT code, 2 runs (128 to 136 atoms): 1,508 to 3,761 s each on 32 vCPUs (AMD EPYC, Intel Xeon).", "search for the weakest cut, on the learned potential PET-MAD (136 atoms): 184 s on 16 vCPUs (Intel Xeon).", "r²SCAN relaxation and single point of the cleaved cell, in our DFT code, 2 runs (136 atoms): 1,861 to 3,150 s each on 32 vCPUs (AMD EPYC 9755, Intel Xeon).", "PBEsol relaxation of the bulk, in our DFT code (1 atoms): 20 s on 16 vCPUs (AMD EPYC).", "PBEsol single points of the bicrystal and the perfect crystal, in our DFT code (136 atoms): 1,848 s on 32 vCPUs (Intel Xeon).", "PBEsol single point of the cleaved cell, in our DFT code (136 atoms): 577 s on 32 vCPUs (Intel Xeon).", "RPBE relaxation of the bulk, in our DFT code (1 atoms): 13 s on 16 vCPUs (AMD EPYC).", "RPBE single points of the bicrystal and the perfect crystal, in our DFT code (136 atoms): 3,239 s on 32 vCPUs (Intel Xeon).", "RPBE single point of the cleaved cell, in our DFT code (136 atoms): 644 s on 32 vCPUs (AMD EPYC).", "r²SCAN single points of the bicrystal and the perfect crystal, in our DFT code (65 atoms): 1,461 s on 16 vCPUs (AMD EPYC).", "search for the perfect crystal's weakest flat cut, on the learned potential PET-MAD (35 atoms): 28 s on 8 vCPUs (AMD EPYC).", "r²SCAN relaxation and single point of the cleaved cell, in our DFT code (35 atoms): 553 s on 16 vCPUs (Intel Xeon).", "r²SCAN relaxation and single point of the cleaved cell, in our DFT code (7 atoms): 47 s on 8 vCPUs (AMD EPYC)."]}